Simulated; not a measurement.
{"formula": "Rb2Li2SiO4", "space_group": "P-1", "property": "point defect", "of": {"defect": "Ba on Rb's site", "site": ["Rb", "2i", 0.2911, 0.7256, 0.0205]}, "method": {"name": "r²SCAN supercell at one k-point, searched from several starting structures in PBEsol, corrected for its size, and set against HSE06's band edges", "program": "VASP 6.6.1, with our DFT code for the band edges and the permittivity, and pydefect 0.10.1 for the correction"}, "notes": ["Charges from +1 to −1 were calculated, in a supercell of 72 atoms whose images lie 10.3 Å apart. There, at one mean-value k-point, away from Γ, VASP relaxed eleven defect structures with PBEsol, and then, with r²SCAN, the best at each charge that the defect held. A relaxation stops, often at its first step in the second functional, once it is predicted to gain under 4 meV more in the first or 8 meV in the second, and that gain is counted. One that runs out of steps may have up to 50 meV left. The size correction (after Kumagai and Oba) uses a static permittivity of 7.0 to 9.9 by axis. Of two sites it is on the one that is lowest at a charge of +1, by 0.57 eV in PBEsol. Its other charges were started only there, and on another site its levels may differ.", "The remaining notes are on the crystal's structure and ground state.", "The gap in r²SCAN is typically 20 to 30% too narrow, by our tests."], "caution": "Some of these results are doubtful; see the notes after them.", "values": {"host_band_gap_eV": 5.73, "stable_charges": [1, 0], "further_charges_may_be_stable": true, "transition_levels": [{"charges": "+1/0", "above_valence_band_eV": null, "below_conduction_band_eV": null}], "formation_energy_with_fermi_level_at_valence_band_top_eV": {"+1": -3.34, "0": null}, "formation_energy_with_fermi_level_in_mid_gap_eV": -0.48, "growth_for_these_energies": {"favours_the_defect": "most", "chemical_potentials_from_elements_at_0_K_eV": {"Ba": -1.4, "Rb": 0.0}, "in_equilibrium_with": ["elemental Rb", "solid Li₂BaSiO₄ from the Materials Project"]}, "unpaired_electrons": {"+1": 0, "0": 1}}, "structure": {"cell": {"a": 5.458, "b": 5.634, "c": 8.672, "alpha": 83.65, "beta": 74.92, "gamma": 85.94}, "sites": [["Rb", "2i", 0.025, 0.1521, 0.2651], ["Rb", "2i", 0.2911, 0.7256, 0.0205], ["Li", "2i", 0.1971, 0.593, 0.4197], ["Li", "2i", 0.4287, 0.1857, 0.4387], ["Si", "2i", 0.3535, 0.3137, 0.72], ["O", "2i", 0.1398, 0.3581, 0.6128], ["O", "2i", 0.2298, 0.2057, 0.9023], ["O", "2i", 0.4196, 0.8663, 0.3807], ["O", "2i", 0.4994, 0.5598, 0.7191]], "relaxed_in": "r²SCAN", "starting_structure": "a calculated one from the Materials Project"}, "ground_state": {"method": "r²SCAN", "program": "our DFT code", "energy_above_hull_meV_per_atom": 0, "magnetic_order": "none"}, "notes_on_the_results": {"notes": ["Aligned by the mean electrostatic potential, HSE06's valence-band top lies 0.81 eV below r²SCAN's, and its conduction-band bottom 0.14 eV above r²SCAN's, whose gap is 4.78 eV with the supercell's settings. Unless it is said below, a deep level stays put while those edges move, so its depth changes by that edge's shift.", "It isn't known whether the defect can turn negative.", "At a charge of +1, it has 6 O at 2.63 to 2.92 Å, 1 Si at 3.29 Å and 2 Rb at 3.36 to 3.48 Å, where Rb had 6 O at 2.76 to 3.27 Å, 2 Rb at 3.28 to 3.36 Å and 1 Si at 3.31 Å. At a charge of 0 the defect has the localised electron. 40% of its orbital is on one Ba, with 21% in all on two Rb nearby. The Ba's 7 bonds to O, of 2.63 to 3.48 Å, lengthen by between 0.00 and 0.31 Å.", "The following capture's numbers are only for information, and aren't settled, since the energy of one of its two charges isn't. At a charge of 0 the defect can capture a hole from the valence-band top, which frees 5.24 eV. The atoms then move, by 3.3 amu^½ Å in mass-weighted distance, and give 0.83 eV to phonons, so the emission peaks at 4.40 eV. Of that relaxation, 0.48 eV is the correction for the cell's size, mostly for the ions' polarisation beyond it. The motion and its forces are only those within the cell. By the forces that set off that motion, the phonons' mean energy is 48 meV, and so the Huang–Rhys factor is 17. That makes the band 0.47 eV wide at half its height in the cold, and 0.55 eV at 300 K. The two states' parabolas cross 5.8 eV up, which is the classical barrier to capture without light. Any error in HSE06's gap passes into these energies.", "At a charge of −1 the extra electrons spread widely from each of the search's usual starting structures that settled in PBEsol, whose conduction band lies too low. So four distorted starting structures were relaxed again at a k-point where that band lies 0.60 eV higher. None gave a settled structure with those electrons localised in the gap. A DX centre isn't ruled out.", "At a charge of 0 the electron is loosely trapped. In our tests such ones came out up to 1.1 eV deeper than in HSE06, so that charge's energy and levels aren't settled.", "These numbers aren't settled, and are only for information. With the Fermi level at the valence-band top, the formation energy came out at 1.90 eV at a charge of 0. A localised carrier's energy is from an orbital of the distorted cell without it, and moves with its band edge from r²SCAN to HSE06. Counted from the valence-band top, the runs put the level (+1/0) at 5.24 eV.", "O₂ is taken as no richer than at 1000 K and 1 bar, and all else is at 0 K. With the Fermi level less than 3.34 eV above the valence-band top its energy is below zero, so it would form until it had pushed the Fermi level back.", "Only the nearest neighbours are listed, so longer bonds may be left out. HSE06 often makes so wide a gap too narrow, by a few tenths of an eV or, in the widest, by over 2 eV, so levels may lie further from one edge or both than is given, and one just inside the true gap may be missed. The edges' error also passes into the formation energies of charged states, and of those with a shallow or localised carrier."], "on_the_method": {"known_error": "Twenty donors' levels were 0.15 eV from measured ones on average, but the seven deeper than 0.1 eV were 0.4 off and the worst 1.4; formation energies were 0.5 eV off for Schottky and Frenkel pairs, nearly all in halides, and a like calculation of neutral oxygen vacancies was 0.8 eV off."}}, "run_times": {"this_property": ["Our DFT code, r²SCAN single point (18 atoms, 36 k-points): 9 s on 4 vCPUs (Intel Xeon).", "Our DFT code, HSE06 single point with band energies (18 atoms, 24 k-points, bands at 1 k-point): 49 s on 16 vCPUs (AMD EPYC).", "Our DFT code, r²SCAN single point with band energies (18 atoms, 84 k-points, bands at 4 k-points): 8 s on 16 vCPUs (Intel Xeon).", "Our DFT code, r²SCAN DFPT Γ-point phonons, permittivity and Born charges with their ground state (18 atoms, 36 k-points, further k-points of its own for the field's response): 1.7 min on 4 vCPUs (Intel Xeon 6975P-C).", "pydefect, finite-size charge corrections, 16 runs: 2 to 5 s each on 4 vCPUs, summing to 49 s.", "Its runs, timed or not, include those on the perfect crystal, and any on an element, but not those behind its hull of competing phases."]}}